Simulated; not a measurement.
{"formula": "NaO2", "space_group": "Pnnm", "property": "Bader charges", "method": {"name": "r²SCAN, with Bader's analysis of the density", "program": "our DFT code", "known_error": "In our tests on over 100 crystals, our DFT code's and VASP's mean charges of an element differed by 0.01 e in the median, and by about 0.3 e at most, in perchlorates, where our DFT code's match a calculation with all the electrons."}, "notes": ["A Bader charge is not an oxidation state: in a salt it's usually smaller, and in an alloy it also counts how the atoms share the space.", "Our own script averages the atoms' charges, and gives any maximum of the density on a bond between two like atoms of a non-metal or metalloid to those atoms.", "The remaining notes are on the crystal's structure and ground state.", "Where the moments lie on non-metals, the gap in r²SCAN can be far narrower than a hybrid functional's.", "r²SCAN can choose the wrong magnetic order, or give one to a crystal that really has none."], "values": {"mean_charges_e": {"Na": 0.89, "O": -0.44}, "mean_basin_volumes_Å3": {"Na": 8.3, "O": 15.6}}, "structure": {"cell": {"a": 4.344, "b": 5.534, "c": 3.285}, "sites": [["Na", "2a", 0, 0, 0], ["O", "4g", 0.1119, 0.4177, 0]], "relaxed_in": "r²SCAN", "starting_structure": "a measured one from the Crystallography Open Database"}, "ground_state": {"method": "r²SCAN", "program": "our DFT code", "energy_above_hull_meV_per_atom": 0, "magnetic_order": "antiferromagnetic"}, "run_times": {"this_property": ["Our DFT code, r²SCAN single point with Bader charges (12 atoms, 240 k-points, spin-polarised): 11 s on 16 vCPUs (AMD EPYC)."]}}